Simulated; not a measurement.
{"material": "amorphous SiO₂/largely crystalline HfO₂ with an oxide layer of 50% Be and 50% Nb, at 10.9×10¹⁴ cations/cm²", "family": "thinner and thicker dipole layers between amorphous silica and largely crystalline hafnia", "design": {"dopant": "Nb", "codopant": "Be", "share": 50, "cations": 12}, "added_cations_1e14_per_cm2": {"Be": 5.44, "Nb": 5.44}, "method": "Learned potentials made this structure. NEP89 quenched the two films, and PET-MAD relaxed them, and then, with every mass set to 25 u, melted the middle of the stack at 5000 K, held it at 3200 K for 4.5 ps, cooled it to 1400 K in 9 ps and then to 100 K, and relaxed it. r²SCAN at 500 eV (PAW, Γ point, dipole correction) then relaxed it for up to 12 steps, towards 0.12 eV/Å. Atoms tagged 0 stayed where the potentials put them, and those tagged 2 moved as one body. The undoped stacks' and crystalline oxides' values were calculated beforehand in the DFT code, with the same PAW files. A threshold shift is the vacuum step of a blank, which is the same stack with a layer of HfO₂, less this stack's. The blank's layer has as many cations as this one. What HSE06 adds to the blank is taken from a blank with eight. No cell was tested for whether bonds still join the silica to the hafnia.", "check_against_measurements": "At this dose the method failed its check. With La, Al and Y, mean shifts from the blank were 0.37 V off, where predicting no shift gives 0.29, though the three came out in the measured order. From the stack with no layer, which wasn't the check's zero, they were 0.20 V off. The measured values were interpolated or scaled from other doses, and the other elements and quantities are unchecked at this one. No measured shift was compared for Be. No measured shift was compared for Nb.", "limits": "There is no silicon channel, gate metal or fixed charge, and the layer was put at the interface by hand. The potentials have no explicit long-range electrostatics. PET-MAD's energies favour large dipoles more than r²SCAN's do, so it probably exaggerates differences between layers. The slab's free faces can set its gap. The melt's height is fixed by an assumed volume for each oxide, which the added thickness mostly repeats.", "note": "This is one small glass. Its step scatters from glass to glass by 0.6 to 1.2 V, depending on the layer, so only the mean of many is a prediction. A state's shares are as the DFT code divides it among the atoms, and another division would give other shares.", "zero_of_the_shifts": "The blank only adds HfO₂ to HfO₂, which should shift nothing, yet its vacuum step lies 0.41 ± 0.05 V from that of the stack with no layer, for an unknown cause. So the zero of these shifts is unsure by about that much, and those from the blank were mostly more negative than the measured ones. This layer's mean shift is negative from the blank and positive from the stack with no layer, so the calculation doesn't show which way it moves a threshold.", "threshold_shift_of_all_cells_V": {"mean": -0.128, "standard_error": 0.07, "cells": 126, "mean_from_the_stack_with_no_layer": 0.292}, "r2SCAN": {"vacuum_step_hafnia_less_silica_eV": -1.433, "slab_gap_eV": 3.057, "highest_filled_state_shares": {"Si": 0.01, "O": 0.91, "Hf": 0.0, "Be": 0.07, "Nb": 0.01}, "lowest_empty_state_shares": {"Si": 0.02, "O": 0.34, "Hf": 0.03, "Be": 0.0, "Nb": 0.62}, "threshold_shift_V": -0.292, "largest_force_left_eV_per_angstrom": 0.107, "dopants": {"Be": {"effective_coordination_number": 3.25, "oxygen_bond_angstrom": 1.579, "share_of_its_oxygens_on_Si": 0.44, "share_of_its_oxygens_on_Hf": 0.44}, "Nb": {"effective_coordination_number": 5.17, "oxygen_bond_angstrom": 1.949, "share_of_its_oxygens_on_Si": 0.23, "share_of_its_oxygens_on_Hf": 0.68}}, "Si_O_Si_bridges": 41, "oxygens_on_one_Si": 14, "O_O_bonds": 0}, "structure_from_the_learned_potentials": {"cell_angstrom": [10.5, 10.5, 30.0], "elements": "Si Si O O O O Si Si O Si Si Si O O Si O O O O O Si Si Si O Si Si O O Si Si O Si O O O O O Si Si O O O O O O O O O O O Si O Si O O O Si O O O Si O O O O O O O O Si Si O O O O O O O O Hf Hf O Hf Hf O O Hf O O Hf Hf O O O Hf O O O O O O O Hf O O Hf Hf Hf Hf O O Hf Hf O O O Hf Hf O O O O O O Hf O O Hf Hf O O O O Hf O O Hf O O O Hf O Hf O Be Be O O Be O O O Be O Nb O O O Nb Be O O O Nb O O O O Nb O O Nb Be O O O Nb", "tags": "010100010111011111010101011000001110111100011011101101011010000110011010122222112222222112211212121211111112222112212221112122121212211111221111111111111111111111111111111111111", "positions_angstrom": [[0.085, 1.847, 6.398], [0.959, 8.016, 9.355], [5.733, 1.923, 9.06], [9.849, 2.271, 12.352], [9.48, 2.924, 5.766], [9.494, 8.159, 6.338], [8.336, 3.964, 6.393], [2.519, 7.448, 14.882], [6.788, 7.422, 6.108], [3.227, 1.499, 11.598], [6.823, 1.321, 10.086], [4.935, 9.674, 10.56], [6.843, 3.628, 5.819], [1.736, 2.044, 11.315], [1.061, 4.819, 13.828], [1.002, 4.387, 12.253], [6.361, 4.029, 15.82], [8.132, 1.444, 17.148], [8.656, 5.58, 6.289], [0.488, 9.685, 20.784], [0.212, 9.227, 6.689], [0.459, 3.053, 11.453], [4.4, 2.756, 8.665], [4.893, 9.795, 14.513], [8.275, 7.118, 6.77], [8.8, 7.062, 9.814], [0.957, 8.743, 10.83], [4.267, 8.167, 5.326], [3.259, 9.254, 6.077], [3.869, 7.798, 8.445], [1.657, 8.867, 5.965], [5.261, 3.991, 6.08], [5.826, 1.751, 14.198], [8.034, 5.923, 10.617], [2.086, 6.034, 14.185], [4.216, 2.88, 5.455], [1.442, 3.493, 14.659], [3.83, 9.635, 13.284], [9.315, 6.87, 13.969], [3.566, 3.265, 9.915], [1.594, 2.156, 5.849], [10.28, 0.24, 6.202], [2.362, 7.375, 8.873], [4.713, 8.303, 9.727], [4.537, 2.33, 17.222], [8.092, 7.309, 8.39], [8.324, 1.604, 9.546], [3.878, 0.466, 10.49], [6.731, 1.889, 11.635], [3.715, 9.208, 7.647], [5.872, 2.589, 12.841], [8.841, 8.457, 10.687], [5.203, 6.975, 6.006], [7.842, 6.244, 13.685], [8.313, 3.641, 7.974], [9.822, 10.086, 12.57], [10.073, 8.74, 11.708], [0.012, 2.103, 7.999], [10.384, 6.792, 9.453], [4.516, 6.73, 7.445], [3.172, 1.799, 6.126], [5.078, 5.465, 5.38], [3.427, 1.845, 7.737], [10.049, 5.36, 14.238], [10.167, 3.443, 10.089], [3.462, 0.288, 5.569], [4.916, 3.97, 7.692], [4.796, 9.162, 12.086], [6.412, 10.248, 10.205], [9.313, 2.744, 8.868], [1.031, 2.365, 15.76], [0.502, 9.185, 8.307], [0.18, 1.16, 14.903], [4.314, 4.242, 22.861], [1.838, 2.487, 24.619], [4.646, 5.992, 24.672], [9.896, 2.484, 24.673], [1.838, 5.989, 24.619], [6.672, 8.164, 16.154], [9.482, 5.989, 18.77], [3.204, 9.489, 23.146], [7.086, 9.49, 24.617], [5.792, 7.738, 24.247], [0.54, 4.234, 24.248], [4.314, 0.74, 22.862], [1.786, 7.739, 22.66], [0.539, 7.735, 24.247], [0.463, 2.69, 20.163], [6.011, 0.257, 16.416], [0.542, 0.735, 24.248], [8.454, 9.488, 23.145], [8.074, 5.937, 20.989], [7.465, 6.539, 18.553], [9.566, 0.736, 22.861], [9.639, 2.312, 18.399], [7.037, 7.735, 22.66], [2.998, 0.964, 19.095], [1.838, 9.487, 24.619], [1.075, 8.634, 18.718], [7.088, 5.99, 24.62], [9.039, 0.824, 19.644], [3.03, 9.31, 20.878], [7.181, 4.208, 20.422], [2.884, 4.23, 19.008], [5.162, 4.262, 20.24], [1.578, 7.764, 20.472], [1.668, 4.264, 20.595], [3.203, 5.991, 23.146], [5.789, 0.738, 24.248], [4.646, 9.488, 24.672], [7.084, 2.487, 24.617], [4.368, 9.827, 19.49], [6.603, 6.269, 16.833], [9.897, 5.986, 24.67], [1.786, 4.238, 22.662], [5.417, 6.852, 20.269], [8.453, 2.485, 23.146], [8.454, 5.986, 23.145], [4.644, 2.491, 24.674], [8.352, 9.443, 21.115], [2.97, 2.519, 21.032], [2.748, 7.072, 18.728], [9.564, 4.234, 22.862], [7.819, 2.474, 21.065], [3.204, 2.49, 23.145], [7.036, 0.737, 22.661], [8.872, 4.075, 19.062], [5.789, 4.239, 24.249], [7.915, 9.749, 16.587], [7.034, 4.24, 22.663], [0.506, 5.863, 20.151], [1.786, 0.74, 22.661], [9.565, 7.737, 22.858], [7.237, 7.836, 20.351], [7.691, 9.48, 18.656], [2.896, 6.021, 21.045], [7.223, 0.533, 20.55], [4.955, 5.57, 17.691], [4.315, 7.74, 22.859], [9.896, 9.486, 24.672], [1.499, 0.959, 20.48], [0.132, 6.66, 17.377], [4.301, 2.704, 19.194], [5.878, 9.386, 20.715], [10.39, 7.944, 16.329], [2.159, 0.649, 17.657], [3.98, 7.451, 15.661], [7.834, 0.081, 14.573], [4.353, 3.965, 10.99], [9.773, 9.274, 17.162], [5.194, 8.525, 18.185], [4.318, 2.731, 12.161], [6.131, 0.341, 14.692], [5.447, 1.07, 19.687], [6.317, 2.386, 16.827], [0.038, 3.055, 16.827], [5.355, 5.006, 10.932], [8.605, 2.789, 14.52], [9.318, 1.044, 13.704], [1.528, 7.516, 17.671], [2.701, 8.552, 13.697], [2.191, 1.591, 16.461], [6.552, 4.018, 13.18], [4.165, 5.912, 19.342], [3.126, 0.547, 12.93], [10.135, 7.47, 12.72], [8.283, 5.402, 16.232], [0.65, 0.693, 18.482], [9.812, 9.567, 19.15], [6.53, 3.128, 18.521], [9.362, 7.77, 19.707], [4.687, 9.077, 16.457], [6.691, 5.476, 10.962], [3.277, 9.906, 17.245], [1.518, 7.969, 16.039], [9.352, 7.901, 15.178], [7.876, 4.462, 14.562]]}, "structure_after_r2SCAN": {"cell_angstrom": [10.5, 10.5, 30.0], "elements": "Si Si O O O O Si Si O Si Si Si O O Si O O O O O Si Si Si O Si Si O O Si Si O Si O O O O O Si Si O O O O O O O O O O O Si O Si O O O Si O O O Si O O O O O O O O Si Si O O O O O O O O Hf Hf O Hf Hf O O Hf O O Hf Hf O O O Hf O O O O O O O Hf O O Hf Hf Hf Hf O O Hf Hf O O O Hf Hf O O O O O O Hf O O Hf Hf O O O O Hf O O Hf O O O Hf O Hf O Be Be O O Be O O O Be O Nb O O O Nb Be O O O Nb O O O O Nb O O Nb Be O O O Nb", "tags": "010100010111011111010101011000001110111100011011101101011010000110011010122222112222222112211212121211111112222112212221112122121212211111221111111111111111111111111111111111111", "positions_angstrom": [[0.085, 1.847, 6.398], [0.948, 7.989, 9.331], [5.733, 1.923, 9.06], [9.886, 2.05, 12.354], [9.48, 2.924, 5.766], [9.494, 8.159, 6.338], [8.336, 3.964, 6.393], [2.596, 7.188, 14.872], [6.788, 7.422, 6.108], [3.224, 1.312, 11.665], [6.821, 1.296, 10.072], [4.989, 9.604, 10.56], [6.843, 3.628, 5.819], [1.764, 1.874, 11.3], [1.118, 4.569, 13.891], [1.043, 4.157, 12.319], [6.406, 3.779, 15.917], [8.163, 1.135, 17.151], [8.656, 5.58, 6.289], [0.455, 9.282, 20.794], [0.212, 9.227, 6.689], [0.478, 2.874, 11.466], [4.4, 2.756, 8.665], [4.923, 9.55, 14.513], [8.275, 7.118, 6.77], [8.808, 6.972, 9.788], [0.952, 8.645, 10.835], [4.267, 8.167, 5.326], [3.259, 9.254, 6.077], [3.869, 7.798, 8.445], [1.657, 8.867, 5.965], [5.261, 3.991, 6.08], [5.82, 1.504, 14.197], [8.064, 5.776, 10.53], [2.178, 5.761, 14.203], [4.216, 2.88, 5.455], [1.48, 3.247, 14.74], [3.868, 9.414, 13.282], [9.385, 6.625, 13.948], [3.588, 3.286, 9.914], [1.594, 2.156, 5.849], [10.28, 0.24, 6.202], [2.362, 7.375, 8.873], [4.75, 8.25, 9.712], [4.556, 1.994, 17.233], [8.092, 7.309, 8.39], [8.315, 1.602, 9.531], [3.906, 0.363, 10.516], [6.721, 1.816, 11.637], [3.715, 9.208, 7.647], [5.849, 2.413, 12.885], [8.836, 8.306, 10.748], [5.203, 6.975, 6.006], [7.914, 5.988, 13.674], [8.313, 3.641, 7.974], [9.872, 9.854, 12.655], [10.1, 8.544, 11.742], [0.012, 2.103, 7.999], [10.388, 6.748, 9.39], [4.516, 6.73, 7.445], [3.172, 1.799, 6.126], [5.078, 5.465, 5.38], [3.427, 1.845, 7.737], [10.121, 5.142, 14.293], [10.182, 3.357, 10.133], [3.462, 0.288, 5.569], [4.916, 3.97, 7.692], [4.869, 9.05, 12.074], [6.443, 10.21, 10.174], [9.313, 2.744, 8.868], [1.056, 2.101, 15.819], [0.502, 9.185, 8.307], [0.18, 0.938, 14.945], [4.264, 3.832, 22.869], [1.787, 2.076, 24.626], [4.596, 5.581, 24.68], [9.846, 2.074, 24.681], [1.787, 5.579, 24.627], [6.707, 7.894, 16.151], [9.456, 5.623, 18.631], [3.153, 9.078, 23.153], [7.036, 9.08, 24.625], [5.741, 7.327, 24.255], [0.489, 3.824, 24.256], [4.263, 0.329, 22.87], [1.736, 7.329, 22.668], [0.488, 7.325, 24.255], [0.442, 2.294, 20.199], [6.043, -0.024, 16.413], [0.492, 0.324, 24.256], [8.404, 9.077, 23.153], [8.038, 5.543, 21.021], [7.427, 6.186, 18.578], [9.516, 0.326, 22.868], [9.641, 1.952, 18.438], [6.986, 7.325, 22.668], [2.995, 0.553, 19.11], [1.787, 9.076, 24.626], [1.095, 8.29, 18.719], [7.038, 5.58, 24.628], [9.044, 0.451, 19.675], [3.002, 8.904, 20.891], [7.169, 3.814, 20.431], [2.87, 3.823, 19.026], [5.143, 3.862, 20.255], [1.52, 7.364, 20.458], [1.623, 3.876, 20.596], [3.152, 5.581, 23.154], [5.738, 0.327, 24.256], [4.595, 9.077, 24.68], [7.034, 2.076, 24.625], [4.356, 9.401, 19.507], [6.539, 6.005, 16.864], [9.846, 5.575, 24.678], [1.736, 3.828, 22.67], [5.386, 6.461, 20.279], [8.403, 2.074, 23.154], [8.403, 5.576, 23.153], [4.593, 2.081, 24.682], [8.332, 9.035, 21.109], [2.942, 2.114, 21.04], [2.738, 6.698, 18.738], [9.514, 3.823, 22.87], [7.789, 2.075, 21.071], [3.153, 2.08, 23.153], [6.986, 0.327, 22.669], [8.857, 3.718, 19.067], [5.738, 3.829, 24.257], [7.969, 9.466, 16.557], [6.983, 3.829, 22.67], [0.478, 5.447, 20.045], [1.736, 0.33, 22.668], [9.514, 7.326, 22.866], [7.227, 7.408, 20.387], [7.715, 9.172, 18.615], [2.844, 5.616, 21.053], [7.207, 0.133, 20.541], [4.918, 5.229, 17.711], [4.264, 7.329, 22.867], [9.846, 9.075, 24.68], [1.485, 0.549, 20.491], [0.17, 6.361, 17.322], [4.285, 2.295, 19.218], [5.873, 8.98, 20.705], [10.446, 7.668, 16.301], [2.162, 0.29, 17.669], [4.064, 7.169, 15.628], [7.842, -0.136, 14.563], [4.376, 3.854, 11.047], [9.807, 8.973, 17.154], [5.211, 8.157, 18.161], [4.294, 2.559, 12.205], [6.16, 0.1, 14.695], [5.437, 0.655, 19.673], [6.334, 2.088, 16.845], [0.074, 2.775, 16.911], [5.415, 4.863, 11.1], [8.625, 2.581, 14.536], [9.339, 0.839, 13.72], [1.552, 7.181, 17.669], [2.774, 8.284, 13.671], [2.192, 1.276, 16.506], [6.504, 3.824, 13.328], [4.131, 5.504, 19.367], [3.117, 0.319, 12.96], [10.192, 7.223, 12.686], [8.286, 5.213, 16.294], [0.646, 0.328, 18.501], [9.788, 9.195, 19.144], [6.54, 2.744, 18.566], [9.353, 7.37, 19.659], [4.746, 8.806, 16.442], [6.731, 5.358, 10.942], [3.302, 9.579, 17.217], [1.581, 7.689, 16.024], [9.411, 7.677, 15.141], [7.887, 4.25, 14.614]]}, "run_times": ["melt and quench of 2 cells with the learned potential PET-MAD, 64 runs (177 atoms): 2,100 to 5,420 s each on 4 vCPUs (AMD EPYC, Intel Xeon).", "r²SCAN relaxation, 127 runs (177 atoms): 115 to 738 s each on 16 vCPUs (AMD EPYC, Intel Xeon).", "HSE06 single point, 4 runs (177 atoms): 435 to 541 s each on 16 vCPUs (AMD EPYC)."]}